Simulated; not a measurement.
{"material": "amorphous Nb₀.₈Ti₀.₂O₂.₄ on Si", "family": "amorphous insulators on silicon, germanium and other cubic channels", "design": {"channel": "Si", "host": "Nb", "guest": "Ti", "share": 0.2, "nitrogen": 0}, "what": "one cell of amorphous Nb₀.₈Ti₀.₂O₂.₄", "formula": "Nb24Ti6O72", "method": "Quenched from the melt with the learned potential PET-MAD, which also gave the vibrations, and relaxed with its cell in r²SCAN (our DFT code). The gap with vibrations is from one snapshot, so its difference from the gap at rest is noisy. A gap is at Γ. It passes over one filled level for every 20 anions, and up to as many empty ones that are spread over fewer than ten atoms. Our DFT code is version 0.2.0, and VASP is version 6.6.1, in our patched build r10. PET-MAD gives forces in two ways, as the gradient of its energy and by a quicker direct prediction, which needn't agree with it. This cell was quenched with the gradient, and the glasses in the method's own check against measurements with the direct forces. The optical permittivity is from r²SCAN in VASP.", "check_against_measurements": {"summary": "This method failed its check, against internal photoemission from one group on 12 channels and photoemission from seven groups on silicon. Between channels, a change in the insulator's conduction edge over the channel's valence edge was 0.68 eV off (root mean square), where 0.5 was allowed and predicting no change gives 0.70. A change of insulator was 0.69 eV off for electrons, against 0.64, and 0.87 for holes, against 0.92. Without silica, both were about twice as far off as predicting no change. Against internal photoemission, the conduction edges of insulators other than silica lay 0.5 eV too low on silicon, on average, and 0.5 eV too high on germanium. Barriers for holes were 0.7 eV too high on average, and Al₂O₃'s and HfO₂'s on silicon 0.9 to 2.3 eV too high. Nine of the alloy channels weren't compared, SiGe among them. The channel's gap, which the barrier for electrons subtracts, is unchecked, as are the density, the permittivity and the bonds.", "properties": {}}, "caveats": ["By our own rule, a cell is partly crystallised if its cations' strongest Bragg peak is over half a perfect crystal's. Glassy ones have 0.15 to 0.4 of it, and some lie between.", "The hybrid's gaps of these glasses can miss those of real films by about 2 eV either way. Silica's is 9.9 eV against a measured 8.9 (Afanas'ev and Stesmans, 2000)."], "quench_ps": 13.8, "partly_crystallised": false, "density_g_cm3": 3.327, "optical_permittivity_zz": 3.713, "gap_ev": {"r2scan": 3.423, "hse06": 4.432, "dielectric_dependent_pbe0": 5.368, "dielectric_dependent_pbe0_with_vibrations": 5.224}, "cations": {"Nb": {"anions_around": 5.042, "median_bond_angstrom": 1.916}, "Ti": {"anions_around": 4.833, "median_bond_angstrom": 1.859}}, "largest_force_left_ev_angstrom": 0.029, "structure_from_learned_potential": {"lattice_angstrom": [[12.252, 0.0, 0.0], [0.0, 12.252, 0.0], [0.0, 0.0, 12.252]], "sites_fractional": [["Nb", 0.8009, 0.267, 0.1887], ["O", 0.4064, 0.9062, 0.6401], ["Nb", 0.0744, 0.9339, 0.8137], ["O", 0.6094, 0.5218, 0.2174], ["Ti", 0.4143, 0.3163, 0.4757], ["O", 0.0595, 0.2145, 0.0674], ["O", 0.5726, 0.2365, 0.7815], ["Nb", 0.2288, 0.7144, 0.6279], ["O", 0.4567, 0.3858, 0.6186], ["O", 0.5402, 0.8579, 0.8207], ["O", 0.0048, 0.0239, 0.7212], ["Nb", 0.7555, 0.5108, 0.3057], ["O", 0.1592, 0.3962, 0.7131], ["O", 0.4008, 0.757, 0.162], ["O", 0.7045, 0.1517, 0.1593], ["Nb", 0.7366, 0.0366, 0.6378], ["Ti", 0.3069, 0.0942, 0.3211], ["Nb", 0.2779, 0.9285, 0.5218], ["Nb", 0.2946, 0.7498, 0.048], ["Nb", 0.0954, 0.2871, 0.9527], ["O", 0.2814, 0.0655, 0.6003], ["O", 0.5213, 0.2671, 0.1774], ["O", 0.6994, 0.5485, 0.4353], ["O", 0.5649, 0.9438, 0.1271], ["O", 0.7195, 0.9758, 0.7765], ["O", 0.4197, 0.9743, 0.423], ["O", 0.2224, 0.3759, 0.9862], ["O", 0.7103, 0.3493, 0.2839], ["O", 0.8665, 0.0153, 0.5692], ["Nb", 0.5453, 0.8097, 0.1798], ["O", 0.2237, 0.9805, 0.3883], ["O", 0.8812, 0.4723, 0.3925], ["Ti", 0.9977, 0.1034, 0.5773], ["Nb", 0.2444, 0.1315, 0.7369], ["O", 0.5278, 0.1232, 0.9985], ["O", 0.9459, 0.4378, 0.6172], ["O", 0.0357, 0.9586, 0.963], ["Nb", 0.9413, 0.6791, 0.707], ["Nb", 0.0217, 0.3263, 0.6844], ["O", 0.5993, 0.0661, 0.3167], ["Nb", 0.5032, 0.4151, 0.2239], ["O", 0.7268, 0.3952, 0.5857], ["O", 0.3001, 0.7597, 0.7538], ["Nb", 0.87, 0.4439, 0.0203], ["O", 0.2787, 0.3506, 0.5328], ["O", 0.1864, 0.1674, 0.2717], ["O", 0.6513, 0.6738, 0.8239], ["O", 0.5043, 0.5287, 0.9579], ["O", 0.1614, 0.8078, 0.0971], ["Nb", 0.4646, 0.1943, 0.8703], ["O", 0.3461, 0.4712, 0.8168], ["O", 0.3442, 0.2453, 0.7548], ["O", 0.1637, 0.874, 0.6075], ["O", 0.5525, 0.2529, 0.5126], ["O", 0.93, 0.2265, 0.5949], ["Ti", 0.0471, 0.1244, 0.2882], ["O", 0.0424, 0.0005, 0.2045], ["O", 0.9247, 0.5796, 0.8042], ["O", 0.3036, 0.7688, 0.504], ["Nb", 0.3504, 0.4573, 0.9671], ["Nb", 0.8092, 0.7228, 0.1023], ["O", 0.2863, 0.6092, 0.9983], ["O", 0.5844, 0.826, 0.3281], ["O", 0.2234, 0.9712, 0.7955], ["O", 0.9828, 0.295, 0.8249], ["O", 0.8556, 0.4406, 0.1722], ["O", 0.085, 0.6617, 0.6345], ["O", 0.3465, 0.8407, 0.9463], ["Nb", 0.5459, 0.1171, 0.1513], ["O", 0.7647, 0.8203, 0.9657], ["Nb", 0.5641, 0.9601, 0.4084], ["Nb", 0.7063, 0.8225, 0.8302], ["O", 0.2937, 0.569, 0.6154], ["Nb", 0.6115, 0.3171, 0.6373], ["O", 0.6357, 0.9645, 0.5453], ["Nb", 0.3979, 0.8934, 0.7865], ["O", 0.599, 0.4465, 0.7464], ["O", 0.8669, 0.6119, 0.0275], ["O", 0.1658, 0.1732, 0.8681], ["Ti", 0.8298, 0.4976, 0.5299], ["O", 0.7085, 0.1807, 0.6418], ["O", 0.4279, 0.3151, 0.9526], ["Ti", 0.0422, 0.902, 0.0993], ["O", 0.0328, 0.096, 0.4326], ["O", 0.6448, 0.7271, 0.108], ["O", 0.4045, 0.0773, 0.2057], ["O", 0.7986, 0.6514, 0.2374], ["O", 0.1204, 0.1892, 0.6511], ["O", 0.8202, 0.7877, 0.7384], ["O", 0.0341, 0.7928, 0.7943], ["Nb", 0.6209, 0.5295, 0.8645], ["O", 0.8273, 0.2926, 0.0368], ["O", 0.0117, 0.4284, 0.9835], ["Nb", 0.3055, 0.4277, 0.665], ["O", 0.7401, 0.4647, 0.9317], ["O", 0.3677, 0.193, 0.4053], ["O", 0.4003, 0.0556, 0.8174], ["O", 0.856, 0.6328, 0.5838], ["O", 0.4464, 0.4123, 0.3644], ["O", 0.3943, 0.4577, 0.1332], ["O", 0.9202, 0.8236, 0.1294], ["O", 0.9216, 0.2088, 0.2585]]}, "structure_after_r2scan": {"lattice_angstrom": [[12.209, 0.002, -0.316], [0.002, 12.192, 0.321], [-0.316, 0.321, 12.32]], "sites_fractional": [["Nb", 0.8176, 0.2484, 0.1869], ["O", 0.3944, 0.9164, 0.6408], ["Nb", 0.0683, 0.9389, 0.8184], ["O", 0.6284, 0.4943, 0.2049], ["Ti", 0.4189, 0.3248, 0.4754], ["O", 0.0554, 0.1963, 0.0484], ["O", 0.5739, 0.2218, 0.7883], ["Nb", 0.2205, 0.7207, 0.6211], ["O", 0.4612, 0.4072, 0.6169], ["O", 0.5323, 0.8578, 0.8231], ["O", 0.9835, 0.0291, 0.731], ["Nb", 0.7806, 0.4858, 0.3037], ["O", 0.158, 0.3916, 0.6925], ["O", 0.415, 0.7442, 0.1552], ["O", 0.7104, 0.1396, 0.1637], ["Nb", 0.7289, 0.0488, 0.648], ["Ti", 0.3138, 0.1081, 0.314], ["Nb", 0.2637, 0.9456, 0.519], ["Nb", 0.2972, 0.7411, 0.0465], ["Nb", 0.0954, 0.2785, 0.9413], ["O", 0.2808, 0.0809, 0.5918], ["O", 0.5334, 0.265, 0.1861], ["O", 0.7045, 0.5354, 0.4158], ["O", 0.5642, 0.9432, 0.1415], ["O", 0.7156, 0.9757, 0.7838], ["O", 0.4058, 0.9861, 0.4166], ["O", 0.223, 0.3712, 0.9801], ["O", 0.7475, 0.3251, 0.2926], ["O", 0.8484, 0.0236, 0.5704], ["Nb", 0.5535, 0.8055, 0.1966], ["O", 0.2089, 0.005, 0.3792], ["O", 0.8949, 0.4685, 0.4109], ["Ti", 0.985, 0.1038, 0.5774], ["Nb", 0.2455, 0.136, 0.7306], ["O", 0.5236, 0.1222, 0.0051], ["O", 0.9321, 0.4455, 0.6299], ["O", 0.0434, 0.9549, 0.9681], ["Nb", 0.933, 0.6888, 0.7039], ["Nb", 0.0171, 0.3266, 0.6736], ["O", 0.5979, 0.0638, 0.3256], ["Nb", 0.5069, 0.4107, 0.2221], ["O", 0.7119, 0.4123, 0.5943], ["O", 0.2926, 0.7609, 0.7476], ["Nb", 0.8784, 0.4447, 0.027], ["O", 0.2837, 0.3491, 0.5284], ["O", 0.1854, 0.1799, 0.2651], ["O", 0.6367, 0.6733, 0.7981], ["O", 0.4953, 0.5437, 0.9494], ["O", 0.1684, 0.7927, 0.1034], ["Nb", 0.4616, 0.1955, 0.8717], ["O", 0.3367, 0.4729, 0.8082], ["O", 0.3468, 0.2526, 0.7479], ["O", 0.1505, 0.8872, 0.5944], ["O", 0.5404, 0.2474, 0.5378], ["O", 0.9286, 0.237, 0.5735], ["Ti", 0.0695, 0.099, 0.3009], ["O", 0.0661, 0.984, 0.2077], ["O", 0.9173, 0.5863, 0.8019], ["O", 0.2938, 0.7862, 0.5025], ["Nb", 0.3468, 0.4567, 0.961], ["Nb", 0.8237, 0.7123, 0.1037], ["O", 0.2801, 0.6061, 0.991], ["O", 0.5749, 0.8275, 0.3481], ["O", 0.2142, 0.9741, 0.7823], ["O", 0.9847, 0.2828, 0.8124], ["O", 0.8862, 0.4241, 0.1783], ["O", 0.0745, 0.6741, 0.6329], ["O", 0.3345, 0.8397, 0.9419], ["Nb", 0.5503, 0.1141, 0.1558], ["O", 0.7588, 0.7907, 0.9608], ["Nb", 0.5525, 0.9622, 0.42], ["Nb", 0.6987, 0.8167, 0.824], ["O", 0.2813, 0.5753, 0.6049], ["Nb", 0.6097, 0.3232, 0.6527], ["O", 0.6165, 0.9846, 0.5602], ["Nb", 0.3891, 0.8957, 0.7864], ["O", 0.6024, 0.4295, 0.7733], ["O", 0.8993, 0.6106, 0.0365], ["O", 0.1775, 0.1731, 0.8629], ["Ti", 0.8195, 0.5082, 0.5317], ["O", 0.7202, 0.1958, 0.6589], ["O", 0.4348, 0.3213, 0.9452], ["Ti", 0.0524, 0.8915, 0.1043], ["O", 0.03, 0.0844, 0.4446], ["O", 0.6626, 0.7333, 0.1379], ["O", 0.4038, 0.0845, 0.2016], ["O", 0.8227, 0.6263, 0.2339], ["O", 0.1113, 0.1811, 0.6513], ["O", 0.8101, 0.7929, 0.7317], ["O", 0.0274, 0.7995, 0.7934], ["Nb", 0.6157, 0.5358, 0.8697], ["O", 0.8191, 0.2961, 0.0367], ["O", 0.0081, 0.4164, 0.971], ["Nb", 0.3076, 0.4313, 0.6572], ["O", 0.7354, 0.4968, 0.9618], ["O", 0.3777, 0.2112, 0.3881], ["O", 0.3929, 0.0574, 0.8189], ["O", 0.8441, 0.6437, 0.578], ["O", 0.462, 0.4213, 0.3643], ["O", 0.3976, 0.4555, 0.1234], ["O", 0.9233, 0.8217, 0.1348], ["O", 0.9409, 0.177, 0.2481]]}, "run_times": ["r²SCAN and HSE06 on the channel's crystal in our DFT code (8 atoms): 26 s on 16 vCPUs (Intel Xeon).", "melt and quench of the insulator on the channel with PET-MAD, 10 runs (223 atoms): 763 to 1,751 s each on 16 vCPUs (AMD EPYC, Intel Xeon).", "r²SCAN relaxation of the stack in our DFT code, 10 runs (223 atoms): 182 to 575 s each on 16 vCPUs (AMD EPYC, Intel Xeon).", "melt, quench and vibrations of the glass with PET-MAD, on its energy's gradient, 6 runs (102 atoms): 1,622 to 1,742 s each on 4 vCPUs (Intel Xeon).", "r²SCAN relaxation of the glass in our DFT code, 6 runs (102 atoms): 214 to 2,895 s each on 16 vCPUs (AMD EPYC, Intel Xeon).", "levels of the glass in our DFT code, once with HSE06 and twice with dielectric-dependent PBE0, 6 runs (102 atoms): 273 to 605 s each on 16 vCPUs (AMD EPYC, Intel Xeon)."]}